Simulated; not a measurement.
{"formula": "Hf5FeRu4", "space_group": "P4/mmm", "property": "Mössbauer parameters", "of": {"nucleus": "99Ru"}, "method": {"name": "r²SCAN", "program": "dft", "known_error": "In our tests its isomer shifts missed 11 measured ones by 0.06 mm/s on average, of a range of 1.9."}, "notes": ["The parameters are for atoms at rest. Velocities are for the γ ray of 89.4 keV. The coupling is eQVzz, for the excited level's tabulated quadrupole moment Q of +231 mb (Stone, IAEA, INDC(NDS)-0833, 2021). A site's number counts its element's sites in the structure's order.", "The hyperfine field rests on the calculated magnetic order, leaves out its orbital and dipolar parts, which can be as large, and isn't given as a value. In our tests on two oxides, with parallel spins, it was 0.9 and 2.9 times the measured one.", "The isomer shift is against Ru metal, from the density at the nucleus by a straight line that is fitted to the measured shifts of 11 sites. Four of those are complex ions, which we calculated in salts of our own choice. We haven't compared this nucleus's calculated couplings with measured ones.", "Spin–orbit coupling is left out, which can move the gradients at and beside Hf. In our tests it moved some heavy elements' by next to nothing, and Bi's in Bi₂Se₃ by over half.", "The gradients are those of the magnetic state, whose order, uneven filling of the orbitals or slight distortion can give a site a gradient or an asymmetry that the structure's symmetry forbids.", "The remaining notes are on the crystal's structure and ground state.", "r²SCAN puts the magnetic metals Cr, Fe and Co too low in energy beside many of their compounds, so one that has been made can seem unstable, most of all where that element is among its competing phases.", "r²SCAN can give a metal moments that are too large, or that the real one lacks, and can choose the wrong order."], "caution": "Some of these results are doubtful; see the notes after them.", "structure": {"cell": {"a": 3.216, "c": 16.038}, "sites": [["Hf", "1a", 0, 0, 0], ["Hf", "2g", 0, 0, 0.2024], ["Hf", "2g", 0, 0, 0.4044], ["Fe", "1d", 0.5, 0.5, 0.5], ["Ru", "2h", 0.5, 0.5, 0.1008], ["Ru", "2h", 0.5, 0.5, 0.3022]], "relaxed_in": "r²SCAN", "starting_structure": "a calculated one from the Alexandria database"}, "values": {"sites": {"Ru1": {"isomer_shift_mm_per_s": -0.09, "quadrupole_coupling_mm_per_s": 0.03, "contact_hyperfine_field_T": null}, "Ru2": {"isomer_shift_mm_per_s": -0.07, "quadrupole_coupling_mm_per_s": null, "contact_hyperfine_field_T": null}}, "mean_isomer_shift_mm_per_s": -0.08}, "ground_state": {"method": "r²SCAN", "program": "dft", "energy_above_hull_meV_per_atom": 13, "magnetic_order": "antiferromagnetic"}, "notes_on_the_results": {"notes": ["At Ru1, a coarser mesh of k-points changes the quadrupole coupling by 0.01 mm/s.", "So its gradient, in 10²¹ V/m², isn't given as a value: Vzz = +0.37 along c and η = 0.", "At Ru1 the calculation gives a contact hyperfine field of size 0.9 T.", "At Ru2 the calculation gives a quadrupole coupling eQVzz of +0.01 mm/s, from Vzz = +0.169 along c and η = 0 (a coarser mesh of k-points changes it by 0.02 mm/s), with Vzz in 10²¹ V/m². The mesh changes the quadrupole coupling by more than its size, so it isn't given as a value.", "At Ru2 the calculation gives a contact hyperfine field of size 5.5 T.", "By Löwdin's projections, Ru1's d orbitals hold 7.42 electrons, and dxy + dx²−y² − (dxz + dyz)/2 − dz² is 0.00, with z along the axis of Vzz; Ru2's d orbitals hold 7.42 electrons, and dxy + dx²−y² − (dxz + dyz)/2 − dz² is +0.01, with z along the axis of Vzz. These counts move charge from anions to cations, so they compare only between sites with like neighbours, and to about 0.03 electron. A positive imbalance makes Vzz more positive, but uneven p orbitals, which aren't counted, often outweigh it."]}, "run_times": {"this_property": ["r²SCAN single point with electric field gradients, 2 runs (20 atoms, spin-polarised): 66 s (256 k-points) and 2.0 min (578 k-points) on 16 vCPUs (AMD EPYC).", "r²SCAN single point (20 atoms, 256 k-points, spin-polarised): 66 s on 16 vCPUs (AMD EPYC).", "Together these used 67 vCPU-minutes."]}}